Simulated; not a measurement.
{"formula": "Ca5Cd3", "space_group": "P4/mmm", "property": "relaxed structure and formation energy", "method": {"name": "r²SCAN", "program": "dft", "known_error": "On alloys and other crystals with few anions or none in our tests, it missed measured formation enthalpies by 0.05 eV per atom and volumes by 1.5% on average. Its competing phases and elements may have used any of our builds. Put on one zero, their energies agreed within 0.13 meV per atom in nine of ten, but about one magnetic run in fifty ended in another state."}, "notes": ["A learned potential took the relaxation's first steps, and DFT finished it. No distortion of lower symmetry was looked for, except any that an order of spins or orbitals brings, so the crystal may be unstable against one.", "The hull is built from a list of measured and predicted phases of these elements, in the same method. Most of those were relaxed by a learned potential and then loosely by DFT, which in a few left the potential's cell as it was.", "The states at the Fermi level are averaged over about 0.1 eV.", "A label such as Ca1 counts that element's sites, in the structure's order.", "The formation energy is relative to fcc Ca and hcp Cd."], "structure": {"cell": {"a": 3.846, "c": 17.116}, "sites": [["Ca", "1a", 0, 0, 0], ["Ca", "2g", 0, 0, 0.2184], ["Ca", "2h", 0.5, 0.5, 0.3909], ["Cd", "1b", 0, 0, 0.5], ["Cd", "2h", 0.5, 0.5, 0.1119]], "relaxed_in": "r²SCAN", "before_relaxation": {"source": "a calculated one from the Alexandria database", "space_group": "P4/mmm", "cell": {"a": 3.818, "c": 17.388}, "sites": [["Ca", "1a", 0, 0, 0], ["Ca", "2g", 0, 0, 0.222], ["Ca", "2h", 0.5, 0.5, 0.3901], ["Cd", "1b", 0, 0, 0.5], ["Cd", "2h", 0.5, 0.5, 0.1142]]}}, "values": {"formation_energy_eV_per_atom": -0.288, "energy_above_hull_meV_per_atom": 3, "cohesive_energy_eV_per_atom": 1.99, "band_gap_eV": 0.0, "states_at_fermi_level_per_eV_per_atom": 0.76, "unenhanced_sommerfeld_coefficient_mJ_per_K2_per_mol_of_atoms": 1.8, "density_g_per_cm3": 3.53, "volume_Å3_per_atom": 31.65, "magnetic_order": "none", "dimensions_of_bonding": 3, "is_polar": false, "nearest_neighbours_Å": {"Ca–Cd": 3.27}, "neighbours": {"Ca1": "8 Cd at 3.33 Å and 6 Ca (2 at 3.74 and 4 at 3.85 Å)", "Ca2": "4 Cd at 3.27 Å and 9 Ca (1 at 3.74, 4 at 3.85 and 4 at 4.01 Å)", "Ca3": "4 Cd at 3.30 Å and 9 Ca (1 at 3.74, 4 at 3.85 and 4 at 4.01 Å)", "Cd1": "8 Ca at 3.30 Å [cube]", "Cd2": "8 Ca (4 at 3.27 and 4 at 3.33 Å) [cube]"}, "shortest_distances_of_other_pairs_Å": {"Cd–Cd": 3.83}, "lowest_mixture_of_other_formulas": [{"formula": "Ca3Cd2", "space_group": "P4_2/mnm", "share_of_atoms": 0.625, "formation_energy_eV_per_atom": -0.31, "structure_is_from": "the Materials Project"}, {"formula": "Ca2Cd", "space_group": "I4/mmm", "share_of_atoms": 0.375, "formation_energy_eV_per_atom": -0.26, "structure_is_by_analogy": true}], "energy_above_that_mixture_meV_per_atom": 3}, "notes_on_the_results": {"notes": ["Another structure of this formula, one built by analogy in space group I4/mcm, lies 4 meV per atom above the crystal, which counts as a tie, and its volume is about 2% larger.", "No lower state came from starting with parallel or opposed spins. The first, coarse run had moments, which died in the relaxation."]}, "run_times": {"relaxation_and_ground_state": ["The learned potential PET-MAD, first guess at the structure, which DFT may not use (8 atoms): 18 s on 4 vCPUs (AMD EPYC).", "r²SCAN single point, 10 runs: from 7 s (8 atoms, 128 k-points, light settings) to 42 s (16 atoms, 64 k-points, spin-polarised, light settings) on 4 vCPUs (Intel Xeon), summing to 3.7 min.", "r²SCAN single point (16 atoms, 64 k-points, spin-polarised, light settings): 23 s on 16 vCPUs (Intel Xeon).", "r²SCAN relaxation, 3 runs (8 atoms): from 7 s (324 k-points, 4 steps) to 20 s (196 k-points, spin-polarised, 5 steps) on 16 vCPUs, summing to 41 s.", "r²SCAN single point with band energies (8 atoms, 196 k-points, bands at 111 k-points): 4 s on 16 vCPUs (AMD EPYC).", "Together these used 34 vCPU-minutes."]}}